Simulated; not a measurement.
{"formula": "Co2Fe3W(PO4)6", "space_group": "R3", "property": "electric field gradients and quadrupole couplings", "method": {"name": "r²SCAN+U (U = 2.3 eV on Co, 2.5 eV on Fe and 3 eV on W)", "program": "dft", "known_error": "In our tests on 74 crystals, none a known magnet or with a U, 83 quadrupole couplings lay typically 10% from the measured ones, but small ones can be far off, and in four salts with nearly degenerate d orbitals Fe's Mössbauer splittings were mostly 1.6 to 3 times too large."}, "notes": ["The gradients are for atoms at rest. Vzz is the tensor's principal value of largest size. A coupling is the size of eQVzz/h, for the isotope's tabulated quadrupole moment Q (Stone, IAEA, INDC(NDS)-0833, 2021). A site's number counts its element's sites in the structure's order.", "Spin–orbit coupling is left out, which can move the gradients at and beside W. In our tests it moved some heavy elements' by next to nothing, and Bi's in Bi₂Se₃ by over half.", "We haven't compared a gradient at W with measurement, so the known error doesn't cover it.", "The remaining notes are on the crystal's structure and ground state.", "The gap in r²SCAN+U may be too narrow, but a U on Mo or W can also open a gap in a crystal that is really a metal.", "The magnetic orders were compared without spin–orbit coupling, which is strong on W, and can change which is lowest.", "r²SCAN+U can choose the wrong magnetic order, or give one to a crystal that really has none."], "caution": "Some of these results are doubtful; see the notes after them.", "structure": {"cell": {"a": 8.596, "c": 20.581}, "sites": [["Co", "3a", 0, 0, -0.0024], ["Co", "3a", 0, 0, 0.4952], ["Fe", "3a", 0, 0, 0.1394], ["Fe", "3a", 0, 0, 0.3503], ["Fe", "3a", 0, 0, 0.6386], ["W", "3a", 0, 0, 0.8506], ["P", "9b", 0.0046, 0.7093, 0.2439], ["P", "9b", 0.0351, 0.3671, 0.4093], ["O", "9b", -0.0012, 0.8016, 0.3055], ["O", "9b", 0.0088, 0.1987, 0.8054], ["O", "9b", 0.0129, 0.833, 0.916], ["O", "9b", 0.0187, 0.1834, 0.4207], ["O", "9b", 0.1408, 0.6747, 0.8495], ["O", "9b", 0.1437, 0.466, 0.3507], ["O", "9b", 0.1676, 0.4839, 0.7364], ["O", "9b", 0.1676, 0.6829, 0.2367]], "relaxed_in": "r²SCAN+U (U = 2.3 eV on Co, 2.5 eV on Fe and 3 eV on W)", "starting_structure": "a calculated one from the Materials Project"}, "values": {"sites": {"Co1": {"Vzz_1e21_V_per_m2": 7.07, "asymmetry": 0.97, "Vzz_axis": "at 53° to its shortest bond (to O)", "isotope": "59Co", "quadrupole_coupling_size_MHz": 71.8, "highest_NQR_line_MHz": 13.8}, "Co2": {"Vzz_1e21_V_per_m2": -7.48, "asymmetry": 0.95, "Vzz_axis": "at 59° to its shortest bond (to O)", "isotope": "59Co", "quadrupole_coupling_size_MHz": 76.0, "highest_NQR_line_MHz": 14.7}, "Fe1": {"Vzz_1e21_V_per_m2": 1.78, "asymmetry": 0.17}, "Fe2": {"Vzz_1e21_V_per_m2": 1.11, "asymmetry": 0.29}, "Fe3": {"Vzz_1e21_V_per_m2": 0.9, "asymmetry": 0.39}, "W": {"Vzz_1e21_V_per_m2": -34.5, "asymmetry": 0.06}, "P1": {"Vzz_1e21_V_per_m2": 3.14, "asymmetry": 0.33}, "P2": {"Vzz_1e21_V_per_m2": 3.91, "asymmetry": 0.44}, "O1": {"Vzz_1e21_V_per_m2": 10.3, "asymmetry": 0.12, "isotope": "17O", "quadrupole_coupling_size_MHz": 6.39, "highest_NQR_line_MHz": 1.91}, "O2": {"Vzz_1e21_V_per_m2": 10.6, "asymmetry": 0.3, "isotope": "17O", "quadrupole_coupling_size_MHz": 6.53, "highest_NQR_line_MHz": 1.93}, "O3": {"Vzz_1e21_V_per_m2": 9.39, "asymmetry": 0.65, "isotope": "17O", "quadrupole_coupling_size_MHz": 5.81, "highest_NQR_line_MHz": 1.63}, "O4": {"Vzz_1e21_V_per_m2": 9.61, "asymmetry": 0.71, "isotope": "17O", "quadrupole_coupling_size_MHz": 5.95, "highest_NQR_line_MHz": 1.65}, "O5": {"Vzz_1e21_V_per_m2": 9.93, "asymmetry": 0.11, "isotope": "17O", "quadrupole_coupling_size_MHz": 6.15, "highest_NQR_line_MHz": 1.84}, "O6": {"Vzz_1e21_V_per_m2": 10.2, "asymmetry": 0.17, "isotope": "17O", "quadrupole_coupling_size_MHz": 6.31, "highest_NQR_line_MHz": 1.88}, "O7": {"Vzz_1e21_V_per_m2": 9.93, "asymmetry": 0.71, "isotope": "17O", "quadrupole_coupling_size_MHz": 6.15, "highest_NQR_line_MHz": 1.71}, "O8": {"Vzz_1e21_V_per_m2": 9.62, "asymmetry": 0.62, "isotope": "17O", "quadrupole_coupling_size_MHz": 5.95, "highest_NQR_line_MHz": 1.68}}}, "ground_state": {"method": "r²SCAN+U", "program": "dft", "energy_above_hull_meV_per_atom": 25, "magnetic_order": "ferrimagnetic"}, "notes_on_the_results": {"notes": ["By Löwdin's projections, Co1's d orbitals hold 7.17 electrons, and dxy + dx²−y² − (dxz + dyz)/2 − dz² is +0.25, with z along the axis of Vzz; Co2's d orbitals hold 7.17 electrons, and dxy + dx²−y² − (dxz + dyz)/2 − dz² is −0.22, with z along the axis of Vzz. These counts move charge from anions to cations, so they compare only between sites with like neighbours, and to about 0.03 electron. A positive imbalance makes Vzz more positive, but uneven p orbitals, which aren't counted, often outweigh it.", "The gradients are those of the magnetic state, whose order, uneven filling of the orbitals or slight distortion can give a site a gradient or an asymmetry that the structure's symmetry forbids. Where it makes a site's atoms differ, the largest is given. Vzz runs from +3.74 to +3.91 at P2. An NQR line leaves out the hyperfine field of that order, which would split it.", "Where the asymmetry is near 1, Vzz's sign and axis say little.", "The remaining notes are on the crystal's structure and ground state.", "The electrons with a U may settle in several states, and this is the lowest that a search found in this cell.", "The ground state's band edges weren't searched for again with spin–orbit coupling, so its gap with that may be too wide."]}, "run_times": {"this_property": ["r²SCAN+U single point with electric field gradients (36 atoms, 90 k-points, spin-polarised): 2.8 min on 16 vCPUs (AMD EPYC).", "r²SCAN+U single point (36 atoms, 90 k-points, spin-polarised): 3.6 min on 16 vCPUs (AMD EPYC).", "Together these used 1.7 vCPU-hours."]}}